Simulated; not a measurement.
{"formula": "Zn3GaRhO6", "space_group": "R3m", "property": "Bader charges", "method": {"name": "r²SCAN, with Bader's analysis of the density", "program": "our DFT code", "known_error": "In our tests on over 100 crystals, our DFT code's and VASP's mean charges of an element differed by 0.01 e in the median, and by about 0.3 e at most, in perchlorates, where our DFT code's match a calculation with all the electrons."}, "notes": ["Sites are numbered by element in the order of the structure's list, and are given only where an element's atoms differ by 0.05 e or more.", "A Bader charge is not an oxidation state: in a salt it's usually smaller, and in an alloy it also counts how the atoms share the space.", "Our own script averages the atoms' charges, and gives any maximum of the density on a bond between two like atoms of a non-metal or metalloid to those atoms.", "The remaining notes are on the crystal's structure and ground state.", "The gap of an oxide of Zn, Cd, In or tetravalent Sn in r²SCAN is often half the real one."], "values": {"mean_charges_e": {"Zn": 1.3, "Ga": 1.99, "Rh": 1.35, "O": -1.21}, "charges_of_unlike_sites_e": {"O1": -1.34, "O2": -1.28, "O3": -1.3, "O4": -1.3, "O5": -1.01, "O6": -1.01}, "mean_basin_volumes_Å3": {"Zn": 10.3, "Ga": 7.7, "Rh": 12.9, "O": 11.9}}, "structure": {"cell": {"a": 3.224, "c": 41.029}, "sites": [["Zn", "3a", 0, 0, 0], ["Zn", "3a", 0, 0, 0.1286], ["Zn", "3a", 0, 0, 0.5258], ["Ga", "3a", 0, 0, 0.3976], ["Rh", "3a", 0, 0, 0.2629], ["O", "3a", 0, 0, 0.0644], ["O", "3a", 0, 0, 0.1766], ["O", "3a", 0, 0, 0.3493], ["O", "3a", 0, 0, 0.4461], ["O", "3a", 0, 0, 0.5735], ["O", "3a", 0, 0, 0.9524]], "relaxed_in": "r²SCAN", "starting_structure": "a calculated one, made by putting other elements into a structure from the Materials Project or the Crystallography Open Database and relaxing it with the learned potential PET-OMat"}, "ground_state": {"method": "r²SCAN", "program": "our DFT code", "energy_above_hull_meV_per_atom": 32, "magnetic_order": "none"}, "run_times": {"this_property": ["Our DFT code, r²SCAN single point with Bader charges (11 atoms, 361 k-points): 17 s on 4 vCPUs (AMD EPYC)."]}}